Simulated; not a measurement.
{"formula": "C24H10Br2F8N4", "space_group": "P-1", "property": "relaxed structure and formation energy", "method": {"name": "r²SCAN+rVV10", "program": "dft", "known_error": "On molecular and organic crystals with hydrogen in our tests, none with a Hubbard U, it put 14 formation energies 0.1 eV per atom below their measured enthalpies, and made volumes 5% too small, on average. Its competing phases and elements may have used any of our builds. Put on one zero, their energies agreed within 0.13 meV per atom in nine of ten, but about one magnetic run in fifty ended in another state."}, "notes": ["The hull is built from a list of measured and predicted phases of these elements, in the same method. Most of those were relaxed by a learned potential and then loosely by DFT, which in a few left the potential's cell as it was.", "The formation energy leaves out zero-point energy, which matters with so much hydrogen.", "The cohesive energy is relative to free atoms, and not to free molecules.", "An organic compound can lie far above the hull and still keep, since its bonds change only over high barriers.", "The groups are judged by their atoms' distances, and leave out bonds to metals.", "A label such as C1 counts that element's sites, in the structure's order.", "The formation energy is relative to graphite, H₂ molecules, N₂ molecules, solid Br₂ and F₂ molecules.", "Our list of phases has no other structure of this formula, so none was compared.", "In a crystal of molecules, the gap in r²SCAN+rVV10 was typically 35 to 45% narrower than by G₀W₀ in our tests."], "structure": {"cell": {"a": 5.991, "b": 8.033, "c": 11.905, "alpha": 71.67, "beta": 84.94, "gamma": 80.83}, "sites": [["C", "2i", 0.0146, 0.0764, 0.4577], ["C", "2i", 0.0112, 0.9974, 0.8278], ["C", "2i", 0.0381, 0.1402, 0.0725], ["C", "2i", 0.1126, 0.6266, 0.6782], ["C", "2i", 0.1212, 0.7139, 0.9736], ["C", "2i", 0.1612, 0.7742, 0.5839], ["C", "2i", 0.2277, 0.9854, 0.7761], ["C", "2i", 0.2835, 0.4868, 0.7191], ["C", "2i", 0.3416, 0.7002, 0.9221], ["C", "2i", 0.3825, 0.7692, 0.5346], ["C", "2i", 0.3881, 0.8411, 0.8219], ["C", "2i", 0.4599, 0.3775, 0.4194], ["H", "2i", 0.0554, 0.378, 0.2798], ["H", "2i", 0.1803, 0.0939, 0.4145], ["H", "2i", 0.2508, 0.3724, 0.7931], ["H", "2i", 0.2885, 0.3852, 0.4578], ["H", "2i", 0.4313, 0.8765, 0.4602], ["N", "2i", 0.4781, 0.4341, 0.0432], ["N", "2i", 0.4939, 0.4835, 0.672], ["Br", "2i", 0.2052, 0.8039, 0.2363], ["F", "2i", 0.0587, 0.5892, 0.0689], ["F", "2i", 0.2422, 0.1324, 0.0178], ["F", "2i", 0.2829, 0.1132, 0.6798], ["F", "2i", 0.4085, 0.1652, 0.2328]], "relaxed_in": "r²SCAN+rVV10", "before_relaxation": {"source": "a measured one from the Crystallography Open Database", "space_group": "P-1", "cell": {"a": 6.083, "b": 8.313, "c": 12.157, "alpha": 70.14, "beta": 84.72, "gamma": 80}, "sites": [["C", "2i", 0.0124, 0.0742, 0.4579], ["C", "2i", 0.0152, 0.9935, 0.8301], ["C", "2i", 0.0311, 0.143, 0.072], ["C", "2i", 0.1164, 0.6312, 0.6782], ["C", "2i", 0.1262, 0.7133, 0.9732], ["C", "2i", 0.1626, 0.7756, 0.5841], ["C", "2i", 0.2279, 0.9813, 0.7791], ["C", "2i", 0.2851, 0.4921, 0.7188], ["C", "2i", 0.3413, 0.6999, 0.9227], ["C", "2i", 0.3783, 0.7694, 0.5349], ["C", "2i", 0.387, 0.8392, 0.8242], ["C", "2i", 0.4654, 0.3761, 0.4191], ["H", "2i", 0.0291, 0.3718, 0.286], ["H", "2i", 0.1568, 0.0839, 0.4214], ["H", "2i", 0.251, 0.3956, 0.7833], ["H", "2i", 0.3194, 0.3784, 0.4544], ["H", "2i", 0.4179, 0.8639, 0.4704], ["N", "2i", 0.4766, 0.4349, 0.0409], ["N", "2i", 0.4924, 0.4864, 0.6721], ["Br", "2i", 0.1989, 0.8098, 0.233], ["F", "2i", 0.0658, 0.5881, 0.0687], ["F", "2i", 0.2339, 0.1354, 0.0177], ["F", "2i", 0.2823, 0.1097, 0.6835], ["F", "2i", 0.4112, 0.167, 0.2295]]}}, "values": {"formation_energy_eV_per_atom": -0.233, "energy_above_hull_meV_per_atom": 380, "cohesive_energy_eV_per_atom": 5.18, "band_gap_eV": 2.07, "gap_is_direct": true, "least_direct_gap_eV": 2.07, "density_g_per_cm3": 2.06, "volume_Å3_per_atom": 11.18, "magnetic_order": "none", "covalent_groups_of_non_metals_per_formula_unit": {"C12H10N2": 1, "C12Br2F8N2": 1}, "dimensions_of_bonding": 0, "is_polar": false, "nearest_neighbours_Å": {"C–H": 1.08, "N–N": 1.27, "C–F": 1.33, "C–N": 1.33, "C–C": 1.35, "C–Br": 1.89}, "neighbours": {"C1, C4 and C10": "1 H at 1.08 to 1.09 Å and 2 C at 1.35 to 1.45 Å (C–C–C 119 to 125°)", "C2": "2 C at 1.39 Å (118° apart) and 1 Br at 1.89 Å", "C3, C5, C7 and C11": "1 F at 1.33 to 1.34 Å and 2 C at 1.38 to 1.41 Å", "C6": "3 C (2 at 1.40 and 1 at 1.45 Å)", "C8 and C12": "1 H at 1.08 to 1.09 Å, 1 N at 1.33 to 1.34 Å and 1 C at 1.38 to 1.39 Å (N–C–C 123°)", "C9": "1 N at 1.39 Å and 2 C at 1.40 and 1.41 Å", "H1, H2, H3, H4 and H5": "1 C at 1.08 to 1.09 Å", "N1": "1 N at 1.27 Å and 1 C at 1.39 Å (N–N–C 115°)", "N2": "2 C at 1.33 and 1.34 Å (118° apart)", "Br": "1 C at 1.89 Å", "F1, F2, F3 and F4": "1 C at 1.33 to 1.34 Å"}, "lowest_mixture_of_other_formulas": [{"formula": "C", "share_of_atoms": 0.48}, {"formula": "NH4(HF)3F", "space_group": "R3c", "share_of_atoms": 0.262, "formation_energy_eV_per_atom": -1.365, "structure_is_from": "the Materials Project"}, {"formula": "NH4Br3", "space_group": "Pnma", "share_of_atoms": 0.111, "formation_energy_eV_per_atom": -0.467, "structure_is_by_analogy": true}, {"formula": "CF4", "space_group": "C2/c", "share_of_atoms": 0.099, "formation_energy_eV_per_atom": -2.036, "structure_is_from": "the Materials Project"}, {"formula": "N2", "space_group": "P4_2/mnm", "share_of_atoms": 0.048, "formation_energy_eV_per_atom": -0.047, "structure_is_from": "the Materials Project"}], "energy_above_that_mixture_meV_per_atom": 380}, "measured": ["Measured at 150 K: a = 6.083 Å, b = 8.313 Å, c = 12.157 Å, α = 70.14°, β = 84.72° and γ = 80.00° (Bushuyev et al., Chemical Science, 2014; COD 1516163). The relaxed volume is 5.7% smaller. In the measured cell, the relaxed fractional coordinates put every atom but H within 0.07 Å of its measured place, and every H within 0.20 Å. A measured place of H is often rough, above all where it was found with X-rays, which hardly see H and put it too near the atom that it is bonded to.", "Measured: volume 11.85 Å³/atom (150 K, diffraction)."], "notes_on_the_results": {"notes": ["DFT reaches this structure both by itself and after a learned potential has taken the relaxation's first steps. No distortion of lower symmetry was looked for, except any that an order of spins or orbitals brings, so the crystal may be unstable against one.", "Its volume ends 6% smaller than in the measured structure from which it began. The calculation leaves out thermal and zero-point expansion.", "The strongest bonds, judged by their lengths, form separate C₁₂H₁₀N₂ and C₁₂N₂Br₂F₈ groups, and the shortest contact between those is H–F at 2.27 Å. Between atoms other than H it is N–Br at 2.68 Å.", "No moments survive from a start with parallel spins.", "The band gap is direct, at the zone-boundary point k = (0.5, 0, 0.5). The valence bands are as high at the zone-boundary point k = (0.5, 0.5, 0.5), to within 0.01 eV. Here k is in the reciprocal axes of the conventional cell."]}, "run_times": {"relaxation_and_ground_state": ["The learned potential PET-MAD, first guess at the structure, which DFT may not use (48 atoms): 35 s on 4 vCPUs (AMD EPYC).", "r²SCAN+rVV10 single point, 2 runs (48 atoms, 24 k-points, spin-polarised): 13 to 14 s each on 16 vCPUs (AMD EPYC).", "r²SCAN+rVV10 relaxation, 5 runs (48 atoms): from 9 s (24 k-points, 2 steps) to 36 s (24 k-points, 15 steps) on 16 vCPUs, summing to 1.8 min.", "r²SCAN+rVV10 single point with band energies, 3 runs (48 atoms, 24 k-points): from 15 s (bands at 30 k-points) to 55 s (bands at 111 k-points) on 16 vCPUs, summing to 1.7 min.", "Together these used 67 vCPU-minutes."]}}